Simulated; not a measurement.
{"property": "formation energy and charge levels of a defect in a 2D semiconductor or insulator", "host": "monolayer phosphorene (black phosphorus)", "formula": "P", "defect": "F on a site of P beside a vacancy on a site of P across the layer", "symbol": "F_P–v_P(across)", "series": ["Atoms on a site of P, beside a vacancy on a site of P across the layer, in monolayer phosphorene, with what is put in changing", "Monolayers with F on the site of an atom beside a vacancy on the site of an atom across the layer, with the host changing"], "method": "Plane-wave PAW DFT in our DFT code, on a free-standing monolayer that repeats only in its plane, with no symmetry and no vibrations. r²SCAN+rVV10 made 89 rough relaxations in a cell of 48 sites at one k-point, from different sites, remade bonds, random moves and net spins, and from the lowest neutral shapes among 120 relaxations in a learned potential. The search had no starts from the learned potential PET-MAD. In 3,051 other cases its starts gave a neutral form over 0.1 eV (4% of a typical gap) below the other first starts' in 1.0%, and such a form of another defect in 2.4%. That test covered only neutral states. r²SCAN+rVV10 relaxed the lowest few at each charge in the main cell of 144 sites at Γ, and HSE06, which has no dispersion here, relaxed the lowest few of those, and each charge's shape at the next. r²SCAN+rVV10 also tried HSE06's lowest. rev-vdW-DF2 relaxed only r²SCAN+rVV10's lowest, or failing that HSE06's. Each of these three functionals has its own lattice, which is held. Forces were brought under 0.025 eV/Å. The charges from −2 to +2 were tried. The screened hybrid is a single point on HSE06's structure. It is r²SCAN with a share of exact exchange that follows the sheet's calculated screening, from 7% at short range to 100% at long range. Spin–orbit coupling is only in the values that name it, which are single points with any moment along the normal. Each listed charge's lowest state in the main cell was tested by our DFT code's search for lower electronic states. A charged cell is corrected to a lone defect by our own form of the dielectric-slab correction (after Komsa and others, Phys. Rev. X 4, 031044), with r²SCAN+rVV10's static polarisabilities and the far atoms' potentials.", "lab_check_and_known_error": "This kind missed its lab check for levels, sites and ionisation energies, and passed it for the type of doping. The levels were measured by tunnelling in Mo and W dichalcogenides on substrates, while these sheets are free, and are themselves uncertain by 0.1 to 0.35 eV. With spin–orbit shifts added, HSE06's one-electron levels missed 21 measured depths by 0.30 eV on average (14% of the gap, against a mark of 10%), mostly by being shallower, and ordered 87% of clearly different pairs rightly. Its charge transition levels missed 12 by 0.29 eV (15%), the screened hybrid's by 0.27 (14%), and both ordered only 55% rightly. HSE06 had the measured type of doping in 24 of 26 cases, and the site, shape or spin in 10 of 14, some of them measured on thicker crystals, and two hosts' ionisation energies missed by 3% on average. Before doubtful measurements were set aside those were 25 of 29, 10 of 15 and, for three hosts, 6%. No formation energy was checked against a measurement. In r²SCAN+rVV10, and mostly in Mo and W dichalcogenides, a cell about twice as large moved formation energies and levels by 0.02 eV on average (under 1% of the mean energy or gap), though a shallow carrier's can move by 0.2. In that functional VASP repeated 49 formation energies to 0.02 eV on average (0.7% of their mean size), and 99 levels to under 0.01 eV (0.3% of the gap). In 59 cases from across this kind, a search with three times the starts found an HSE06 state that was over 0.1 eV lower (4% of a typical gap) at 10 of 195 charges, by up to 0.85 eV, though at none in a Mo or W dichalcogenide.", "definitions": "A defect counts as named while its guests stay near their sites and no other atom leaves its own by most of a bond. Other defects of the same atoms, such as swaps, weren't searched in full. Charge transition levels are thermodynamic, between the lowest shapes and spins found at each charge, and include the weakly screened energy of charging a sheet in vacuum. Of the band gaps, only the screened hybrid's and G₀W₀'s have that energy too, so a level just beyond another method's edge (a negative depth) can be inside a free sheet's gap. The screened hybrid's depths can be a few tenths of an eV too large, as its gap is mostly wider than G₀W₀'s and lacks spin–orbit coupling. A substrate or a dielectric would narrow the gap, and make donors and acceptors shallower. A carrier spreads over the cell if its mean weight on the outer half of the atoms is over 60% of that on all. A charge that is only such a carrier isn't counted, and a method that doesn't hold a charge has no value for its levels. A defect that is positive at mid-gap acts as a donor, and one that is negative as an acceptor, while a neutral one may still be a deep trap. There two charges are given where a level lies within 0.1 eV, and a neutral defect's spread carrier counts as given up. The screening length is 2π times the in-plane polarisability. One-electron levels are Kohn–Sham eigenvalues above that method's valence band, aligned by the far atoms with no charge correction. They're among the ten bands on either side of the last filled one, less those that spread over the cell. Without spin or spin–orbit coupling each holds two electrons. HSE06's solid reservoirs have r²SCAN+rVV10's cells, which are scaled to its own minimum unless they hold layers, chains or molecules. In a limit that is rich in one of the host's elements, the monolayer sets the other's, and no further compound is considered. A method in which the monolayer is unstable against its elements has no such limits. Heights count from the bent sheet, and nearest atoms are in Å from the defect's middle, with z along the normal. Moments are Hirshfeld's. A small v is a vacancy.", "notes": ["F_P–v_P(across)(+1) bends or strains the whole cell, so its energy depends on the cell's size.", "F_P–v_P(across)(-1) bends or strains the whole cell, so its energy depends on the cell's size.", "In r²SCAN+rVV10 the level to the charge +2 lies well inside the valence band, and isn't listed.", "In r²SCAN+rVV10 the level to the charge -2 lies well inside the conduction band, and isn't listed.", "In the screened hybrid the charge +1 is stable over less than 0.15 eV, which is within the method's error."], "host_values": {"lattice_constants_Å": {"HSE06": [3.284, 4.583], "r²SCAN+rVV10": [3.288, 4.587], "rev-vdW-DF2": [3.309, 4.541]}, "bonds_in_HSE06_Å": {"P–P": [2.2, 2.23]}, "band_gap_eV": {"HSE06": 1.6, "screened hybrid": 2.15, "r²SCAN+rVV10": 1.03, "rev-vdW-DF2": 0.78, "r²SCAN+rVV10 with spin–orbit coupling": 1.03, "G₀W₀ from r²SCAN, on HSE06's structure": 2.18}, "valence_band_from_the_vacuum_eV": {"HSE06": -5.46, "screened hybrid": -5.76, "r²SCAN+rVV10": -5.2, "rev-vdW-DF2": -5.16, "r²SCAN+rVV10 with spin–orbit coupling": -5.2}, "static_screening_length_in_r²SCAN+rVV10_Å": 32.4}, "formation_energy_when_neutral_eV": {"caution": "Some of these results are doubtful; see the notes after them.", "from F₂ gas and black P": {"HSE06": -0.28, "r²SCAN+rVV10": -0.44, "rev-vdW-DF2": -0.53}, "with P from the monolayer itself": {"HSE06": -0.26, "r²SCAN+rVV10": -0.25, "rev-vdW-DF2": -0.33}, "notes_on_the_results": {"caution": ["The defect overlaps its images, so this value depends on the cell's size. In r²SCAN+rVV10 it moves by +0.15 eV from Γ to the zone's boundary. The defect bends or strains the whole cell, so its energies depend on the cell's size, and a substrate would change them."]}}, "energy_to_part_it_into_its_two_neutral_defects_eV": {"HSE06": 0.56, "r²SCAN+rVV10": 0.5, "rev-vdW-DF2": 0.36}, "charge_with_the_Fermi_level_at_mid_gap": {"HSE06": "0", "screened hybrid": "0", "r²SCAN+rVV10": "0", "rev-vdW-DF2": "0"}, "charges_stable_within_the_gap": {"HSE06": [0, -1], "screened hybrid": [1, 0, -1]}, "charge_transition_levels": [{"transition": "(+1/0)", "from_the_vacuum_eV": {"HSE06": -5.57, "screened hybrid": -5.66, "r²SCAN+rVV10": -5.61, "rev-vdW-DF2": -5.53, "r²SCAN+rVV10 with spin–orbit coupling": -5.61}, "above_the_valence_band_eV": {"HSE06": -0.12, "screened hybrid": 0.09, "r²SCAN+rVV10": -0.41, "rev-vdW-DF2": -0.38, "r²SCAN+rVV10 with spin–orbit coupling": -0.41}, "below_the_conduction_band_eV": {"HSE06": 1.71, "screened hybrid": 2.06, "r²SCAN+rVV10": 1.44, "rev-vdW-DF2": 1.16, "r²SCAN+rVV10 with spin–orbit coupling": 1.44}}, {"transition": "(0/-1)", "from_the_vacuum_eV": {"HSE06": -4.3, "screened hybrid": -4.32, "r²SCAN+rVV10": -4.33, "rev-vdW-DF2": -4.44, "r²SCAN+rVV10 with spin–orbit coupling": -4.33}, "above_the_valence_band_eV": {"HSE06": 1.15, "screened hybrid": 1.44, "r²SCAN+rVV10": 0.86, "rev-vdW-DF2": 0.72, "r²SCAN+rVV10 with spin–orbit coupling": 0.86}, "below_the_conduction_band_eV": {"HSE06": 0.44, "screened hybrid": 0.71, "r²SCAN+rVV10": 0.17, "rev-vdW-DF2": 0.06, "r²SCAN+rVV10 with spin–orbit coupling": 0.17}}], "agreement_of_the_methods": "HSE06, r²SCAN+rVV10 and rev-vdW-DF2 agree on the sign of the formation energy from the elements, and span 0.25 eV, or 47% of the largest. HSE06, screened hybrid, r²SCAN+rVV10 and rev-vdW-DF2 agree on its charge at mid-gap. From the vacuum, the 4 functionals' (+1/0) levels span 0.13 eV, or 8% of HSE06's gap. From the vacuum, the 4 functionals' (0/-1) levels span 0.14 eV, or 9% of HSE06's gap.", "states": [{"charge": 1, "method": "HSE06", "net_spin_μB": 0, "structure": "One P lies 0.88 Å inwards and 0.63 Å sideways from a site of P, with 3 P at 2.19 and 2.23 (×2) Å. One P lies 0.13 Å outwards and 1.02 Å sideways from a site of P, with 3 P at 2.20 and 2.27 (×2) Å. One F lies 0.38 Å outwards and 0.76 Å sideways from a site of P, with 1 P at 1.61 Å. A site of P is empty. Of the host's atoms, these have drawn together: P–P from 3.50 to 2.21 Å. Of the host's atoms, these have drawn apart: P–P from 2.20 to 3.19 Å. The sheet bends by 0.5 Å across the cell.", "Bader_charges_e": ["P -0.01", "P +0.03", "F -0.84"], "one_electron_levels_in_the_gap_eV": {"HSE06": ["1.03: empty, 100% on P", "1.56: empty, 100% on P"], "r²SCAN+rVV10 with spin–orbit coupling": ["0.52 (×2): empty"]}, "charge_correction_eV": 0.61, "nearest_atoms": ["P -0.28 -1.49 0.08", "P -1.53 1.75 1.38", "F 1.71 0.72 1.83", "P 2.98 1.71 1.73", "P -0.73 2.45 -0.63", "P -2.11 -0.87 -1.01", "P -1.87 -0.41 1.12", "P -0.50 -3.19 1.50", "P -3.75 2.16 1.16", "P 3.15 -2.38 -0.59", "P 2.70 2.31 -0.41", "P 4.57 0.17 1.50", "P 1.05 3.77 -0.52", "P -2.20 4.92 1.05", "P -3.78 -2.32 -0.92", "P 4.43 -0.54 -0.61"]}, {"charge": 0, "method": "HSE06", "net_spin_μB": 1, "structure": "One P lies 0.95 Å inwards and 0.67 Å sideways from a site of P, with 3 P at 2.19 and 2.23 (×2) Å. One P lies 0.17 Å outwards and 1.06 Å sideways from a site of P, with 3 P at 2.20 and 2.27 (×2) Å. One F lies 0.41 Å outwards and 0.78 Å sideways from a site of P, with 1 P at 1.61 Å. A site of P is empty. Of the host's atoms, these have drawn apart: P–P from 2.20 to 3.17 Å. The sheet bends by 0.6 Å across the cell.", "largest_moments_μB": ["P 0.61", "P 0.07", "P 0.05"], "Bader_charges_e": ["P +0.01", "P +0.02", "F -0.84"], "one_electron_levels_in_the_gap_eV": {"HSE06": ["0.95: down, empty, 100% on P"], "r²SCAN+rVV10 with spin–orbit coupling": ["0.50: empty"]}, "nearest_atoms": ["P -0.28 -1.47 0.28", "P -1.55 1.78 1.45", "F 1.67 0.76 1.91", "P 2.98 1.70 1.75", "P -0.74 2.39 -0.58", "P -2.11 -0.89 -0.84", "P -1.90 -0.39 1.28", "P -0.46 -3.16 1.71", "P -3.77 2.17 1.22", "P 2.82 -2.15 -0.65", "P 2.69 2.24 -0.40", "P 4.53 0.13 1.55", "P 1.04 3.70 -0.55", "P -2.20 4.91 1.01", "P -3.76 -2.35 -0.73", "P 4.45 -0.66 -0.55"], "next_states_found": [{"higher_by_eV": {"HSE06": 0.44}, "net_spin_μB": 1, "structure": "One P lies 0.95 Å inwards and 0.61 Å sideways from a site of P, with 3 P at 2.19 and 2.23 (×2) Å. One P lies 0.16 Å outwards and 1.05 Å sideways from a site of P, with 3 P at 2.20 and 2.27 (×2) Å. One F lies 0.40 Å outwards and 0.80 Å sideways from a site of P, with 1 P at 1.61 Å. A site of P is empty. Of the host's atoms, these have drawn together: P–P from 3.50 to 2.23 Å. Of the host's atoms, these have drawn apart: P–P from 2.20 to 3.18 Å. The sheet bends by 0.6 Å across the cell."}]}, {"charge": -1, "method": "HSE06", "net_spin_μB": 0, "structure": "One P lies 1.05 Å inwards and 0.79 Å sideways from a site of P, with 3 P at 2.19 and 2.23 (×2) Å. One P lies 0.21 Å outwards and 1.11 Å sideways from a site of P, with 3 P at 2.20, 2.26 and 2.28 Å. One F lies 0.50 Å outwards and 0.80 Å sideways from a site of P, with 1 P at 1.61 Å. A site of P is empty. Of the host's atoms, these have drawn apart: P–P from 2.20 to 3.16 Å. The sheet bends by 0.6 Å across the cell.", "Bader_charges_e": ["P +0.09", "P +0.01", "F -0.84"], "one_electron_levels_in_the_gap_eV": {"HSE06": ["0.66: filled, 100% on P"], "r²SCAN+rVV10 with spin–orbit coupling": ["0.57 (×2): filled"]}, "charge_correction_eV": 0.6, "nearest_atoms": ["P -0.28 -1.37 0.37", "P -1.59 1.74 1.59", "F 1.69 0.76 2.03", "P 3.02 1.64 1.80", "P -0.76 2.36 -0.44", "P -2.11 -0.83 -0.75", "P -1.97 -0.42 1.39", "P 2.77 -2.14 -0.73", "P -0.42 -3.19 1.65", "P -3.80 2.16 1.33", "P 2.68 2.21 -0.33", "P 1.03 3.67 -0.43", "P 4.52 0.06 1.50", "P -2.21 4.89 1.15", "P 4.40 -0.73 -0.61", "P -3.74 -2.32 -0.72"], "next_states_found": [{"higher_by_eV": {"HSE06": 0.57}, "net_spin_μB": 2, "structure": "One F lies 0.13 Å outwards and 0.66 Å sideways from a site of P, with 1 P at 1.61 Å. From it, that site's other neighbours are 1 P at 2.83 Å. A site of P is empty, and around it P–P is 3.11 Å, against 3.28 Å in the perfect sheet. The two sites are 2.24 Å apart. The sheet bends by 0.3 Å across the cell."}]}], "lowest_neutral_shapes_of_the_search": [{"method": "r²SCAN+rVV10, roughly, in the small cell", "above_the_lowest_eV": 0.0, "net_spin_μB": 1, "structure": "One P lies 0.95 Å inwards and 0.66 Å sideways from a site of P, with 3 P at 2.18 and 2.22 (×2) Å. One P lies 0.13 Å outwards and 1.02 Å sideways from a site of P, with 3 P at 2.20 and 2.27 (×2) Å. One F lies 0.36 Å outwards and 0.80 Å sideways from a site of P, with 1 P at 1.62 Å. A site of P is empty. Of the host's atoms, these have drawn apart: P–P from 2.21 to 3.15 Å. The sheet bends by 0.2 Å across the cell."}, {"method": "r²SCAN+rVV10, roughly, in the small cell", "above_the_lowest_eV": 0.28, "net_spin_μB": 1, "structure": "One P lies 0.93 Å inwards and 0.61 Å sideways from a site of P, with 3 P at 2.19 and 2.22 (×2) Å. One P lies 0.12 Å outwards and 1.00 Å sideways from a site of P, with 3 P at 2.20 and 2.27 (×2) Å. One F lies 0.32 Å outwards and 0.81 Å sideways from a site of P, with 1 P at 1.62 Å. A site of P is empty. Of the host's atoms, these have drawn together: P–P from 3.51 to 2.23 Å. Of the host's atoms, these have drawn apart: P–P from 2.21 to 3.18 Å. The sheet bends by 0.3 Å across the cell."}, {"method": "r²SCAN+rVV10, roughly, in the small cell", "above_the_lowest_eV": 0.51, "net_spin_μB": 1, "structure": "One F lies 0.31 Å inwards and 0.56 Å sideways from a site of P, with 1 P at 1.63 Å. From it, that site's other neighbours are 1 P at 2.85 Å. A site of P is empty, and around it P–P is 3.18 Å, against 3.29 Å in the perfect sheet. The two sites are 2.25 Å apart."}, {"method": "r²SCAN+rVV10, roughly, in the small cell", "above_the_lowest_eV": 0.79, "net_spin_μB": 1, "structure": "One P lies 0.74 Å inwards and 1.31 Å sideways from a site of P, with 3 P at 2.19, 2.23 and 2.36 Å. One P lies 1.05 Å inwards and 0.07 Å sideways from a site of P, with 3 P at 2.19, 2.21 and 2.27 Å. One F lies 0.96 Å outwards and 1.28 Å sideways from a site of P, with 1 P at 1.61 Å. A site of P is empty, and around it P–P is 3.33 Å, against 3.29 Å in the perfect sheet. The sheet bends by 0.4 Å across the cell."}], "run_times": ["r²SCAN+rVV10 single point in our DFT code (48 atoms): 12 s on 4 vCPUs (AMD EPYC).", "r²SCAN+rVV10 rough relaxations of the search, up to eight in turn, in our DFT code, 21 runs (47 atoms): 46 to 1,265 s each on 4 vCPUs (AMD EPYC 9755).", "relaxations with a learned potential, and not DFT (47 atoms): 6 s on one shared H100.", "r²SCAN+rVV10 single point in our DFT code, 5 runs (143 to 144 atoms): 41 to 185 s each on 16 vCPUs (AMD EPYC, AMD EPYC 9755).", "r²SCAN+rVV10 relaxation in our DFT code, 17 runs (143 atoms): 255 to 1,049 s each on 16 vCPUs (AMD EPYC 9755).", "HSE06 single point in our DFT code (144 atoms): 12 s on one H200.", "HSE06 relaxation in our DFT code, 7 runs (143 atoms): 21 to 43 s each on one H100.", "HSE06 search for a lower electronic state in our DFT code, 3 runs (143 atoms): 40 to 43 s each on one H100.", "r²SCAN+rVV10 search for a lower electronic state in our DFT code, 3 runs (143 atoms): 300 to 455 s each on 16 vCPUs (AMD EPYC 9755).", "screened hybrid single point in our DFT code (144 atoms): 36 s on one H200.", "screened hybrid single point with a search for a lower electronic state in our DFT code, 3 runs (143 atoms): 56 to 116 s each on one H100.", "rev-vdW-DF2 single point in our DFT code (144 atoms): 42 s on 16 vCPUs (AMD EPYC).", "rev-vdW-DF2 relaxation with a search for a lower electronic state in our DFT code, 3 runs (143 atoms): 202 to 558 s each on 16 vCPUs (AMD EPYC 9755, Intel Xeon 6975P-C).", "r²SCAN+rVV10 spin–orbit single point in our DFT code (144 atoms): 17 s on one H200.", "r²SCAN+rVV10 spin–orbit single point with a search for a lower electronic state in our DFT code, 3 runs (143 atoms): 12 to 39 s each on one H100."]}